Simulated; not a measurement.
{"formula": "MnCo2GaC", "space_group": "P4/mmm", "property": "magnetic moments under pressure", "method": {"name": "r²SCAN, from cells of slightly less and more volume with the shape and atoms relaxed, at 0 K", "program": "dft", "known_error": "In our tests of r²SCAN on three strongly magnetic metals, the net moment's fall with pressure was within 12% of the measured one in two of them, but three times too small in YFe₂, and in 29 crystals whose d ln m/d ln V was 1 or more, another meta-GGA found no magnetic order in half, and typically differed by a factor of two in the rest."}, "notes": ["The remaining notes are on the crystal's structure and ground state.", "r²SCAN puts the magnetic metals Cr, Fe and Co too low in energy beside many of their compounds, so one that has been made can seem unstable, most of all where that element is among its competing phases.", "r²SCAN can give a metal moments that are too large, or that the real one lacks, and can choose the wrong order."], "caution": "The crystal's structure or ground state is in some doubt; see the notes after the results.", "structure": {"cell": {"a": 3.795, "c": 3.848}, "sites": [["Mn", "1a", 0, 0, 0], ["Co", "2e", 0, 0.5, 0.5], ["Ga", "1c", 0.5, 0.5, 0], ["C", "1b", 0, 0, 0.5]], "relaxed_in": "r²SCAN", "starting_structure": "a calculated one from the Alexandria database"}, "values": {"log_moment_slope_with_log_volume": 1.84, "hydrostatic_bulk_modulus_GPa": 143}, "ground_state": {"method": "r²SCAN", "program": "dft", "energy_above_hull_meV_per_atom": 160, "magnetic_order": "antiferromagnetic"}, "notes_on_the_results": {"notes": ["With 2% less and more volume (steps of 0.02 in ln V), and the shape and atoms relaxed, in the same magnetic order, the pressure changes by +3.01 and −2.70 GPa, which is a bulk modulus of 143 GPa. Each 1% of volume changes a by 0.30% and c by 0.39%.", "The integral of the spin density's size, which is 1.20 μB per atom, changes by −3.75% when squeezed and by +3.60% when stretched, so d ln m/d ln V is 1.84.", "The remaining notes are on the crystal's structure and ground state.", "In its magnetic order, a distortion strains the crystal by up to 2.3%, which is averaged out in the structure that is given."]}, "run_times": {"this_property": ["r²SCAN relaxation in a fixed cell, 7 runs (10 atoms, 810 k-points, spin-polarised, 1 step): 15 to 31 s each on 16 vCPUs, summing to 2.4 min."]}}